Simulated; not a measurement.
{"formula": "ZrNiP2", "space_group": "Pnma", "property": "orbital make-up of the electronic states", "method": {"name": "r²SCAN, with Löwdin's projections of the states", "program": "our DFT code", "known_error": "In our tests on 61 crystals, our DFT code and VASP agreed within 0.05 eV on a centre and 1 point on a share nine times in ten, but another choice of orbitals often changes a share by 10 to 60% of itself, and typically moves a centre by 0.1 eV, or by 0.3 for an early metal's d and 0.7 for a metal's p."}, "notes": ["Our DFT code projects the states on free atoms' orbitals, made orthogonal by Löwdin's method, and our own script averages over energy, so counts and shares are approximate.", "A shell's centre is the mean energy of the middle 80% of its filled states, over all its element's atoms, and its marks are the means around their 10% and 90% points. Its count includes its share of the bonds, so a formally empty shell has one too.", "Energies are from the Fermi level, and states are counted down to −12 eV, or −17 for Zr 4d and P 3p. A shell may have gaps between its marks, so its centre is a mean and needn't be a level. Weight in a distant band can pull a mark far out, and the centre too.", "Densities of states are of both spins, and are converged to about 5%, except beside narrow peaks and in dips. Those at the Fermi level are averaged over about 0.1 eV, so beside a steep edge they take in its tail.", "The rest of the states lies in shells that aren't named, such as most elements' outer s, or in no orbital, as between the atoms. Most metals' empty p shells aren't projected on, so their neighbours' counts and shares take in part of that weight."], "caution": "The crystal's structure or ground state is in some doubt; see the notes after the results.", "structure": {"cell": {"a": 5.704, "b": 3.507, "c": 12.155}, "sites": [["Zr", "4c", 0.0126, 0.25, 0.1523], ["Ni", "4c", 0.0174, 0.25, 0.3967], ["P", "4c", 0.143, 0.25, 0.695], ["P", "4c", 0.2717, 0.25, 0.9551]], "relaxed_in": "r²SCAN", "starting_structure": "a calculated one from the Alexandria database"}, "values": {"filled_shells": {"Zr 4d": {"electrons_per_atom": 3.1, "centre_eV": -3.09, "lower_mark_eV": null, "upper_mark_eV": -0.6}, "Ni 3d": {"electrons_per_atom": 8.8, "centre_eV": -2.83, "lower_mark_eV": -4.8, "upper_mark_eV": -1.2}, "P 3p": {"electrons_per_atom": 3.7, "centre_eV": -4.08, "lower_mark_eV": -6.6, "upper_mark_eV": -1.2}}, "states_at_the_fermi_level_per_eV_per_atom": 0.42, "mean_states_per_eV_per_atom_in_ranges_from_the_fermi_level": {"−1.5 to 0 eV": 0.5, "−0.3 to 0 eV": 0.4, "0 to 0.3 eV": 0.5, "0 to 1.5 eV": 0.38}, "shares_at_the_fermi_level_percent": {"Zr 4d": 37, "P 3p": 30, "Ni 3d": 24, "the rest": 8}, "states_at_the_fermi_level_per_eV_per_atom_of_its_element": {"Zr 4d": 0.62, "Ni 3d": 0.41, "P 3p": 0.25}}, "ground_state": {"method": "r²SCAN", "program": "our DFT code", "energy_above_hull_meV_per_atom": 84, "magnetic_order": "none"}, "notes_on_the_results": {"notes": ["Part of Zr 4d lies far down, among the s bands, which pull its lower mark down to −8.5 eV, so that isn't given as a value.", "Within 1.5 eV of the Fermi level the density of states, per eV and atom and averaged over about 0.1 eV, is highest (0.64) at −1.15 eV. Within 1.5 eV of the Fermi level it is lowest (0.32) at +0.75 eV.", "The remaining notes are on the crystal's structure and ground state.", "Another structure of this formula, one from the Materials Project in space group P4/nmm, lies 59 meV per atom below the crystal."]}, "run_times": {"this_property": ["Our DFT code, r²SCAN single point with density of states (16 atoms, 180 k-points, 1,368-point k-mesh for the density of states): 58 s on 16 vCPUs (Intel Xeon)."]}}